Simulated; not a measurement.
{"formula": "VPN3", "space_group": "Amm2", "property": "optical response and colour of a metal", "method": {"name": "r²SCAN", "program": "dft", "known_error": "In our tests on 21 metals, its reflectance near 633 nm missed the measured one by 4 percentage points in the median, but by 19 to 28 in copper, TiN and AuAl₂, and in an earlier test by 38 in VN."}, "notes": ["The spectrum is that of independent particles, without local fields or spin–orbit coupling. The free electrons' damping isn't calculated, but taken as 0.1 eV. The transitions between bands are smeared by 0.1 eV, and their lifetimes, which would smooth peaks and dips, are left out.", "A reflectance is a flat surface's at normal incidence, and the colour is that of its mirror reflection in daylight. They and ε are means over polarisations. The film is free-standing and has that mean ε, and the sunlight is AM1.5G. The sphere is far smaller than the wavelength, and a value for a range is a mean over photon energy.", "These are the figures of the magnetic order that is given, and can change much with that order. The plasma energy and colour can be far off if the moments are false.", "The remaining notes are on the crystal's structure and ground state.", "r²SCAN can give a metal moments that are too large, or that the real one lacks, and can choose the wrong order."], "caution": "Some of these results are doubtful; see the notes after them.", "structure": {"cell": {"a": 2.736, "b": 5.222, "c": 8.59}, "sites": [["V", "2a", 0, 0, 0], ["P", "2b", 0.5, 0, 0.3383], ["N", "2a", 0, 0, 0.2262], ["N", "4e", 0.5, 0.2411, 0.9395]], "relaxed_in": "r²SCAN", "starting_structure": "a calculated one from the Alexandria database"}, "values": {"unscreened_plasma_energy_of_free_electrons_eV": null, "polarisation_of_plasmon_and_onset": "none, as they are those of the mean ε", "lowest_plasmon_eV": null, "interband_onset_eV": null, "reflectance_percent": {"450 nm": 27, "550 nm": 27, "633 nm": 29, "650 nm": 30}, "permittivity_at_633_nm": {"ε1": 6.1, "ε2": 5.7}, "interband_ε2": {"0.5 eV": 3.7, "0.75 eV": 2.5, "1 eV": 2.7, "1.25 eV": 2.2, "1.5 eV": 4.3, "2 eV": 5.4, "3 eV": 4.8, "5 eV": 4.4}, "colour_CIELAB": {"L*": 60, "a*": 0, "b*": 1, "C*": 1}, "sunlight_absorbed_by_an_opaque_piece_percent": 73, "daylight_through_a_10_nm_film_percent": 57, "width_of_hyperbolic_range_eV": 0.05, "absorption_of_a_small_sphere_in_water_um2_per_um3": {"400 to 700 nm": 12, "700 to 1350 nm": 2.9}, "mean_interband_ε2_from_800_to_2500_nm": 2.8}, "ground_state": {"method": "r²SCAN", "program": "dft", "energy_above_hull_meV_per_atom": 61, "magnetic_order": "ferromagnetic", "kind_of_order_is_decided_in_this_method": false}, "notes_on_the_results": {"notes": ["In this method it is a semimetal, whose few free carriers depend on how the Fermi level is smeared. Their plasma energy comes out about 1.4 eV (2.1 along a, 1.2 along b and 0.5 along c), which is too rough to count as a value, and the plasmon gets none either.", "Up to 8 eV, the mean ε₂ of the transitions between bands has 5 peaks, of which the lowest in energy and the most prominent are 7.2 at 1.7 eV, 5.9 at 2.6 eV, 5.8 at 3.2 eV and 5.5 at 5.6 eV. It is already over 1 at 0.3 eV, the lowest energy that is looked at, so no onset is given.", "At 633 nm, by axis, ε is 2.5 + 10i along a, 9.6 + 4.9i along b and 6.1 + 1.8i along c. Depending on the polarisation, it reflects 39% along a, 30% along b and 19% along c, a contrast of 20 points.", "The absorption of a small sphere of it in water has no strong, clear peak between 0.5 and 5 eV, but rises to 31 μm² per μm³ by 5 eV. The sphere's plasmon needs ε₁ near −3.5 and a small ε₂.", "From 0.3 eV, the lowest energy that is looked at, to 0.35 eV the crystal is hyperbolic: ε₁ is negative for one polarisation and positive for another, and in both larger in size than ε₂. The loss matters least at 0.30 eV, where ε is −27 + 23i along a, −5.2 + 6.4i along b and 6.6 + 2.8i along c. Its upper end is set by the negative ε₁, and just beyond it ε is −17 + 17i along a.", "The remaining notes are on the crystal's structure and ground state.", "The magnetic order is undecided, since the lowest states are too close to rank with confidence.", "The ground state's bands, in r²SCAN, touch or overlap only slightly, and that functional can close a real gap."]}, "run_times": {"this_property": ["r²SCAN single point with independent-particle optics (5 atoms, 1,440 k-points, 720-point k-mesh for the optics, 43 bands, k·p interpolation between the k-points, spin-polarised): 66 s on 4 vCPUs (AMD EPYC)."]}}